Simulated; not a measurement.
{"formula": "MgAgAu2", "space_group": "I4/mmm", "property": "phonon-limited electrical resistivity", "method": {"name": "Harmonic phonons and their coupling to the electrons by linear response in r²SCAN, without spin–orbit coupling, and then the Boltzmann equation, whose result our own script scales to the converged plasma energy", "program": "dft", "known_error": "In our tests it gave 0.35 to 1.6 times the measured resistivities of 37 compounds, and typically 0.85 times."}, "notes": ["Ag and Au are ordered here on sites with like surroundings, over which a real sample may mix them at random. The resistivity is the ordered model's. Scattering by disorder is left out, and can far outweigh the phonons', so the disordered alloy's may be many times higher.", "The mesh of phonons stands for a supercell 12 Å wide. The electrons' smearing of 0.4 eV, with which the phonons were calculated, can hide a weak charge-density wave. For the sums over the Fermi surface, the phonons and their coupling were interpolated onto a much denser mesh.", "The resistivity that is given without an axis is the inverse of the conductivity's mean over directions, the mean free path is a mean too, and the plasma energy a root mean square.", "Spin–orbit coupling is left out, which may matter with Au.", "In our tests on 20 superconductors, λ in r²SCAN was typically 1.5 times the value inferred from experiment."], "structure": {"cell": {"a": 4.181, "c": 7.927}, "sites": [["Mg", "2a", 0, 0, 0], ["Ag", "2b", 0, 0, 0.5], ["Au", "4d", 0, 0.5, 0.25]], "relaxed_in": "r²SCAN", "starting_structure": "a calculated one from the Open Quantum Materials Database"}, "values": {"resistivity_300K_microohm_cm": 4.3, "resistivity_by_axis_300K_microohm_cm": {"a": 4.3, "c": 4.4}, "resistivity_rise_300K_percent_per_K": 0.34, "resistivity_77K_microohm_cm": 0.92, "resistivity_of_8nm_wire_along_best_of_three_axes_300K_microohm_cm": 15, "current_weighted_mean_free_path_300K_nm": 21, "drude_lifetime_300K_fs": 15, "electronic_thermal_conductivity_by_wiedemann_franz_300K_W_per_m_K": 170, "plasma_energy_eV": 8.6, "plasma_energy_by_axis_eV": {"a": 8.7, "c": 8.5}, "root_mean_square_fermi_speed_1e6_m_per_s": 1.36, "states_of_both_spins_at_fermi_level_per_eV_per_atom": 0.27, "electron_phonon_coupling_lambda": 0.27, "transport_electron_phonon_coupling": 0.28, "phonon_energy_below_which_half_of_the_transport_coupling_lies_meV": 8.4, "phonon_energy_below_which_half_of_the_resistivity_at_77K_lies_meV": 8.0}, "ground_state": {"method": "r²SCAN", "program": "dft", "energy_above_hull_meV_per_atom": 5, "magnetic_order": "none"}, "notes_on_the_results": {"notes": ["In μΩ cm, the resistivity is 1207 times the transport coupling, λ_tr, over the square of the plasma energy in eV, times 0.98 for how fully 300 K excites the phonons, and times 0.98 for the rest: the current favours the states that scatter least, and the bands change within kT of the Fermi level. The rise with temperature and the value at 77 K are by Ziman's formula, which at 77 K lay 10 to 80% above the full Boltzmann equation in our tests.", "The wire is a square one along c, the best of three directions at right angles, whose walls scatter every electron diffusely. Wires in other directions may differ: in our two tests on cubic metals, they gave up to 7% more in NiAl, and about twice as much in ReO₃.", "The mean free path isn't scaled to the converged plasma energy, and its convergence with the mesh for the Fermi surface wasn't checked. With an eighth of the points on the mesh for the Fermi surface, the resistivity comes out 1% higher, and the wire's differs by under 1%. The full mesh's density of states is within 3% of the converged one. The phonons' own mesh wasn't refined. At q = (0.5, 0, 0.5) in the reciprocal axes of the cell that is given, where a distortion would double the primitive cell, the phonons are merely interpolated, so an instability there could be missed."]}, "run_times": {"this_property": ["r²SCAN single point (4 atoms, 128 k-points): 6 s on 4 vCPUs (Intel Xeon).", "r²SCAN relaxation (4 atoms, 600 k-points, 6 steps): 12 s on 4 vCPUs (Intel Xeon).", "r²SCAN relaxation (4 atoms, 3,456 k-points, 6 steps): 17 s on 16 vCPUs (Intel Xeon).", "r²SCAN DFPT electron–phonon coupling with its ground state, Boltzmann resistivity and Eliashberg equations (4 atoms, 432 k-points, 16-point q-mesh, 16,000-point fine k- and q-mesh): 1.9 h on 16 vCPUs (Intel Xeon).", "Together these used 31 vCPU-hours."]}}